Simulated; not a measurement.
{"formula": "Ca7Pd2Au2", "space_group": "Imm2", "property": "plasma frequency and Fermi velocity", "method": {"name": "r²SCAN", "program": "The DFT code and BoltzTraP2 26.3.1", "known_error": "In our tests on 28 metals, its plasma frequencies missed the measured ones by 13% in the median and were mostly too high, most of all in the magnets Fe and FeSn, at 1.7 and 2.6 times the measured."}, "notes": ["BoltzTraP2 interpolated the bands from 920 irreducible k-points. The sums over the Fermi surface are at 300 K, without spin–orbit coupling. The plasma frequency is Drude's, unscreened. All electrons are taken to have one mean free path λ, which isn't calculated. Correlations that make electrons heavier are left out."], "structure": {"cell": {"a": 4.178, "b": 15.376, "c": 9.5}, "sites": [["Ca", "2a", 0, 0, 0], ["Ca", "4d", 0, 0.1157, 0.4067], ["Ca", "4d", 0, 0.3149, 0.617], ["Ca", "4d", 0, 0.3632, 0.2397], ["Pd", "4d", 0, 0.237, 0.9169], ["Au", "2a", 0, 0, 0.6709], ["Au", "2b", 0, 0.5, 0.7343]], "relaxed_in": "r²SCAN", "starting_structure": "a calculated one from the Alexandria database"}, "values": {"plasma_frequency_eV": 3.06, "rms_fermi_velocity_1e5_m_per_s": 4.74, "resistivity_times_mean_free_path_1e-16_ohm_m2": 25.9, "lowest_plasma_frequency_eV": 2.87, "highest_plasma_frequency_eV": 3.32, "resistivity_times_mean_free_path_along_best_axis_1e-16_ohm_m2": 23.3, "resistivity_times_mean_free_path_along_worst_axis_1e-16_ohm_m2": 28.5}, "ground_state": {"method": "r²SCAN", "program": "dft", "energy_above_hull_meV_per_atom": 19, "magnetic_order": "none"}, "notes_on_the_results": {"notes": ["The plasma frequency is 3.32 eV along a, 2.98 along c and 2.87 along b, with a root mean square of 3.06. On their own k-mesh, these sums have 0.44 states per eV and atom at the Fermi level.", "The resistivity times λ is 23.3 × 10⁻¹⁶ Ω m² along a, 26.5 along c and 28.5 along b, with a harmonic mean of 25.9."]}, "run_times": {"this_property": ["r²SCAN single point with band energies, 7 runs (11 atoms, 192 k-points): from 18 s (bands at 48 k-points) to 66 s (bands at 320 k-points) on 16 vCPUs (AMD EPYC), summing to 5.6 min.", "BoltzTraP2, band interpolation and Boltzmann transport, 4 runs (11 atoms, 6 bands): from 4 s (48 irreducible k-points) to 7 s (920 irreducible k-points) on 4 vCPUs (AMD EPYC), summing to 19 s.", "Together these used 91 vCPU-minutes."]}}